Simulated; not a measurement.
{"formula": "Bi12TiO20", "space_group": "I23", "property": "an insulator's gap by self-consistent GW, the same whatever the starting functional", "method": {"name": "QSGW, starting from the crystal as relaxed in r²SCAN", "program": "VASP 6.6.1; our DFT code", "as_run": ["QSGW, by VASP on top of our DFT code's G₀W₀, on the structure that r²SCAN relaxed in our DFT code, without spin–orbit coupling or phonons. Starting from HSE06, the levels and orbitals are iterated in both G and the screening."], "by_quantity": ["band gap, least direct gap: QSGW"], "in_general": "Quasiparticle self-consistent GW iterates the levels and orbitals until they reproduce themselves, so it doesn't depend on the starting functional. Its screening lacks the attraction between electrons and holes and is too weak, so its gaps were 0.55 eV wider than measured ones on average over 154 crystals (Großmann and colleagues, 2025). Spin–orbit coupling and phonons, which both narrow gaps, are left out. Our DFT code calculates the first step and VASP the further cycles. Our own scripts extrapolate the first step in plane waves and k-points, add the cycles' change, corrected for their coarse mesh, and interpolate onto denser bands."}, "notes": ["QSGW, by VASP on top of our DFT code's G₀W₀, on the structure that r²SCAN relaxed in our DFT code, without spin–orbit coupling or phonons. Starting from HSE06, the levels and orbitals are iterated in both G and the screening."], "values": {"band_gap_by_QSGW_in_eV": 4.69, "least_direct_gap_by_QSGW_in_eV": 5.06}, "structure": {"cell": {"a": 10.217}, "sites": [["Bi", "24f", 0.0159, 0.1769, 0.3189], ["Ti", "2a", 0, 0, 0], ["O", "8c", 0.1932, 0.1932, 0.1932], ["O", "8c", 0.3967, 0.3967, 0.3967], ["O", "24f", 0.0125, 0.3667, 0.7478]], "relaxed_in": "r²SCAN", "starting_structure": "a calculated one from the Materials Project"}, "notes_on_the_results": {"notes": ["Band gap by QSGW: 4.69 eV, indirect, from Γ to H. The least direct gap is 5.06 eV, at a point near k = (0.59, 0.03, 0). Here k is in the reciprocal axes of the conventional cell.", "Between the two edge states HSE06 gives a gap of 3.53 eV, one step of GW from it gives 4.03 and QSGW gives 4.69.", "Spin–orbit coupling narrows r²SCAN's gap by 0.29 eV, which isn't included."], "on_the_method": {"caveats": ["The numerical error is about ±0.24 eV, its largest part from the wide broadening with which the cycles were run."], "uncertainty_of_the_calculation": {"band gap": "0.24 eV"}}}, "run_times": {"this_calculation": ["Our DFT code, G₀W₀@HSE06 quasiparticle energies with their ground state (33 atoms, 2×2×2 k-mesh, 1,367 bands, 100 eV screening cutoff): 22 min on 16 vCPUs (AMD EPYC).", "Our DFT code, G₀W₀@HSE06 quasiparticle energies with their ground state (33 atoms, 16 k-points, 1,367 bands, 100 eV screening cutoff): 10 min on 60 vCPUs (AMD EPYC).", "Our DFT code, G₀W₀@r²SCAN quasiparticle energies with their ground state (33 atoms, 1 k-point, 1,367 bands, 100 eV screening cutoff): 2.6 min on 4 vCPUs (AMD EPYC).", "Our DFT code, G₀W₀@r²SCAN quasiparticle energies with their ground state, 2 runs (33 atoms, 1 k-point): 2.2 min (1,507 bands, 105 eV screening cutoff) and 4.8 min (2,770 bands, 165 eV screening cutoff) on 16 vCPUs.", "Our DFT code, G₀W₀@r²SCAN quasiparticle energies with their ground state (33 atoms, 1 k-point, 5,280 bands, 260 eV screening cutoff): 11 min on 60 vCPUs (Intel Xeon).", "Our DFT code, r²SCAN single point with band energies, 2 runs (33 atoms, 3×3×3 k-mesh): 26 s (bands at 1 k-point) and 32 s (bands at 3 k-points) on 4 vCPUs (AMD EPYC).", "Our DFT code, r²SCAN+SOC single point with band energies (33 atoms, 3×3×3 k-mesh, with a search for the band edges over many further k-points): 10 min on 16 vCPUs (AMD EPYC)."]}}